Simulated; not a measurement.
{"formula": "Sc4Ag3Sn", "space_group": "P4/mmm", "property": "optical response and colour of a metal", "method": {"name": "r²SCAN", "program": "dft", "known_error": "In our tests on 21 metals, its reflectance near 633 nm missed the measured one by 4 percentage points in the median, but by 19 to 28 in copper, TiN and AuAl₂, and in an earlier test by 38 in VN."}, "notes": ["The spectrum is that of independent particles, without local fields or spin–orbit coupling. The free electrons' damping isn't calculated, but taken as 0.1 eV. The transitions between bands are smeared by 0.1 eV, and their lifetimes, which would smooth peaks and dips, are left out.", "A reflectance is a flat surface's at normal incidence, and the colour is that of its mirror reflection in daylight. They and ε are means over polarisations. The film is free-standing and has that mean ε, and the sunlight is AM1.5G. The sphere is far smaller than the wavelength, and a value for a range is a mean over photon energy.", "r²SCAN puts the filled d bands of Ag too high, so any transitions from them begin too low, in a true metal by some tenths of an eV.", "The lowest plasmon is taken as the first energy at which ε₁ rises through zero with an ε₂ under 2, or under 5 if that zero is sharp. The strongest peak of energy loss can lie far higher. Over 8 eV ε₁ often grazes zero, so the plasmon can be many eV wide, and another zero could have counted. Its energy hasn't been tested against measurement."], "values": {"unscreened_plasma_energy_of_free_electrons_eV": 3.08, "least_unscreened_plasma_energy_over_polarisations_eV": 3.01, "polarisation_of_plasmon_and_onset": "none, as they are those of the mean ε", "lowest_plasmon_eV": 12.39, "interband_onset_eV": null, "reflectance_percent": {"450 nm": 39, "550 nm": 43, "633 nm": 46, "650 nm": 47}, "permittivity_at_633_nm": {"ε1": -0.35, "ε2": 12}, "interband_ε2": {"0.5 eV": 64, "0.75 eV": 24, "1 eV": 19, "1.25 eV": 20, "1.5 eV": 15, "2 eV": 12, "3 eV": 8.5, "5 eV": 8.4}, "plasmonic_quality_−ε1/ε2_at_633_nm": 0.03, "colour_CIELAB": {"L*": 72, "a*": 0, "b*": 5, "C*": 5}, "sunlight_absorbed_by_an_opaque_piece_percent": 49, "daylight_through_a_10_nm_film_percent": 37, "width_of_hyperbolic_range_eV": 0.0, "absorption_of_a_small_sphere_in_water_um2_per_um3": {"400 to 700 nm": 21, "700 to 1350 nm": 8.3}, "mean_interband_ε2_from_800_to_2500_nm": 23}, "structure": {"cell": {"a": 4.876, "c": 6.936}, "sites": [["Sc", "4i", 0, 0.5, 0.241], ["Ag", "1a", 0, 0, 0], ["Ag", "1b", 0, 0, 0.5], ["Ag", "1c", 0.5, 0.5, 0], ["Sn", "1d", 0.5, 0.5, 0.5]], "relaxed_in": "r²SCAN", "starting_structure": "a calculated one from the Alexandria database"}, "ground_state": {"method": "r²SCAN", "program": "dft", "energy_above_hull_meV_per_atom": 45, "magnetic_order": "none"}, "notes_on_the_results": {"notes": ["The free electrons' plasma energy is 3.08 eV (3.0 across c and 3.2 along c). The mean ε₁ first rises through zero at 2.03 eV, but with an ε₂ of 12 that is too damped to count as a plasmon. The lowest zero that is sharp, or has little loss, is the plasmon at 12.39 eV.", "The mean ε₂ of the transitions between bands is already over 1 at 0.3 eV, the lowest energy that is looked at, so no onset is given. A clear window, in which it stays under 1 just above the plasmon, is looked for only where the plasmon lies under 5 eV.", "At 633 nm, by axis, ε is 0.13 + 11i across c and −1.3 + 15i along c. Depending on the polarisation, it reflects 44% across c and 51% along c, a contrast of 7 points.", "The absorption of a small sphere of it in water has no strong, clear peak between 0.5 and 5 eV, but rises to 55 μm² per μm³ by 5 eV. The sphere's plasmon needs ε₁ near −3.5 and a small ε₂.", "From 5.37 eV to 5.87 eV, ε₁ is negative for one polarisation and positive for another, and that is the widest of several such stretches. But to count as hyperbolic it has to be larger in size than ε₂ in both, and no such range is 0.05 eV wide. Within that stretch it comes nearest at 5.64 eV, where ε is −0.69 + 7.9i across c and 0.76 + 8.7i along c."]}, "run_times": {"this_property": ["r²SCAN single point with independent-particle optics (8 atoms, 392 k-points, 196-point k-mesh for the optics, 126 bands, k·p interpolation between the k-points): 44 s on 4 vCPUs (AMD EPYC)."]}}